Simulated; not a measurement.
{"formula": "Cs2MnTe2", "space_group": "Ibam", "property": "relaxed structure and formation energy", "method": {"name": "r²SCAN+rVV10", "program": "dft", "known_error": "On compounds with a large volume per atom in our tests, it missed measured formation enthalpies by 0.06 eV per atom and volumes by 1.7% on average. Its competing phases and elements may have used any of our builds. Put on one zero, their energies agreed within 0.13 meV per atom in nine of ten, but about one magnetic run in fifty ended in another state."}, "notes": ["A learned potential took the relaxation's first steps, and DFT finished it. No distortion of lower symmetry was looked for, except any that an order of spins or orbitals brings, so the crystal may be unstable against one.", "The values with spin–orbit coupling rest on a further run, with no atom moved and the spins started along c. All the others leave it out.", "The hull is built from a list of measured and predicted phases of these elements, in the same method. Most of those were relaxed by a learned potential and then loosely by DFT, which in a few left the potential's cell as it was.", "In our tests the cohesive energies of 22 transition metals missed by 0.4 eV per atom on average, and a compound carries its elements' errors in proportion.", "The formation energy is relative to bcc Cs, antiferromagnetic δ-Mn (lower in r²SCAN+rVV10 than its usual form) and trigonal Te.", "Our list of phases has no other structure of this formula, so none was compared.", "Without a U, the gap in r²SCAN+rVV10 of a compound with moments on an open d shell can be several times too narrow.", "With spin–orbit coupling a gap in r²SCAN+rVV10 is usually too narrow, so it needn't be nearer the real one than the gap without.", "r²SCAN+rVV10 can choose the wrong magnetic order, or give one to a crystal that really has none."], "values": {"formation_energy_eV_per_atom": -1.119, "energy_above_hull_meV_per_atom": 0, "cohesive_energy_eV_per_atom": 3.12, "band_gap_eV": 2.49, "gap_is_direct": false, "least_direct_gap_eV": 2.67, "density_g_per_cm3": 4.47, "volume_Å3_per_atom": 42.77, "magnetic_order": "antiferromagnetic", "kind_of_order_is_decided_in_this_method": true, "net_moment_μB_per_formula_unit": 0.0, "formation_energy_with_spin_orbit_eV_per_atom": -1.113, "band_gap_with_spin_orbit_eV": 2.35, "dimensions_of_bonding": 3, "is_polar": false, "nearest_neighbours_Å": {"Mn–Te": 2.75, "Cs–Te": 3.8}, "neighbours": {"Cs": "6 Te at 3.80 to 4.13 Å and 2 Mn at 3.87 Å", "Mn": "4 Te at 2.75 Å [MnTe₄ tetrahedron, angles 100 to 117°]", "Te": "2 Mn at 2.75 Å (80° apart) and 6 Cs at 3.80 to 4.13 Å"}, "shortest_distances_of_other_pairs_Å": {"Mn–Mn": 3.54}, "lowest_mixture_of_other_formulas": [{"formula": "Cs6MnTe4", "space_group": "P6_3mc", "share_of_atoms": 0.55, "formation_energy_eV_per_atom": -1.195, "structure_is_by_analogy": true}, {"formula": "Cs2Mn3Te4", "space_group": "Ibam", "share_of_atoms": 0.45, "formation_energy_eV_per_atom": -0.953, "structure_is_from": "the Materials Project"}], "energy_above_that_mixture_meV_per_atom": -33}, "measured": ["Measured at an unlisted temperature: a = 7.963 Å, b = 15.198 Å and c = 7.139 Å (Bronger et al., Zeitschrift für anorganische und allgemeine Chemie 574, 99, 1989; COD 1539899). The relaxed volume is 1.0% smaller. In the measured cell, the relaxed fractional coordinates put every atom within 0.02 Å of its measured place.", "Measured: volume 43.20 Å³/atom (diffraction)."], "structure": {"cell": {"a": 7.918, "b": 15.237, "c": 7.089}, "sites": [["Cs", "8j", 0.1684, 0.3541, 0], ["Mn", "4a", 0, 0, 0.25], ["Te", "8j", 0.1826, 0.1002, 0]], "relaxed_in": "r²SCAN+rVV10", "before_relaxation": {"source": "a measured one from the Crystallography Open Database", "space_group": "Ibam", "cell": {"a": 7.963, "b": 15.198, "c": 7.139}, "sites": [["Cs", "8j", 0.1679, 0.3536, 0], ["Mn", "4a", 0, 0, 0.25], ["Te", "8j", 0.1841, 0.101, 0]]}}, "notes_on_the_results": {"notes": ["Through its 4 Te, Mn shares edges with 2 Mn. That count leaves out Cs.", "The relaxed crystal is itself among the listed phases, one from the Materials Project, and the Materials Project or the COD lists a sample in its space group.", "The band gap is indirect, from the zone-boundary point k = (0, 0.5, 0.5) to the zone-boundary point k = (0, 1, 0). The least direct gap lies at the zone-boundary point k = (0, 1, 0). Here k is in the reciprocal axes of the conventional cell."]}, "run_times": {"relaxation_and_ground_state": ["r²SCAN+rVV10 single point, 5 runs (10 atoms, spin-polarised): from 14 s to 21 s (both of those: 32 k-points, light settings) on 4 vCPUs (AMD EPYC), summing to 87 s.", "r²SCAN+rVV10 single point, 6 runs (20 atoms, spin-polarised, light settings): from 7 s to 10 s (both of those: 24 k-points) on 16 vCPUs (AMD EPYC), summing to 50 s.", "r²SCAN+rVV10 relaxation, 4 runs (10 atoms, spin-polarised): from 8 s (24 k-points, 5 steps) to 23 s (32 k-points, 6 steps) on 16 vCPUs (AMD EPYC), summing to 56 s.", "r²SCAN+rVV10 single point with band energies, 2 runs (10 atoms, 96 k-points, spin-polarised): 14 s (bands at 9 k-points) and 19 s (bands at 31 k-points) on 16 vCPUs (AMD EPYC).", "r²SCAN+rVV10 single point with band energies (10 atoms, 16 k-points, bands at 10 k-points, spin-polarised): 27 s on 4 vCPUs (AMD EPYC).", "r²SCAN+rVV10+SOC single point with band energies, 2 runs (10 atoms, 16 k-points): 65 s (bands at 10 k-points) and 5.6 min (with a search for the band edges over many further k-points) on 16 vCPUs (AMD EPYC).", "Together these used 2.5 vCPU-hours."]}}